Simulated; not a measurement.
{"series": "Core levels after a step on zinc-blende ZnS(110), with one H₂S for each top Zn, a third of them split into SH and H: MCl₄ binds at S–H and loses Cl as HCl", "what_changes": "the central atom M", "about": "These values are gathered from the members' own records, and the series may have further members that aren't given here. A pair of members is compared in the methods that have both. The methods disagree on it if two put it in opposite orders, each by more than any stated margin, and it's otherwise too close to tell if one is within that margin. Signs are counted likewise. A percentage is null where the mean size is within the margin. Agreement between methods doesn't show that they're right.", "quantities": [{"quantity": "Cl 2p3/2 binding energy from the clean face's vacuum level, in eV", "methods_and_checks": ["Plane-wave PAW DFT in VASP 6.6.1, as the difference of total energies with and without a core hole, corrected on a surface for the hole's periodic images. Each functional takes the same structure, which r²SCAN+rVV10 in our DFT code relaxed, mostly from a learned potential's proposal. Each element's binding energies are tied to one measured line, so the functionals' agreement on their size shows little, and it's their changes between members that test them. The runs have a frozen core, and on our test molecules r²SCAN's 2p shifts of Al, Si, P and S were on average 6 to 7% larger than all-electron PySCF's, by up to 0.6 eV, and some metals' were off by as large a share or more. A small shift whose initial- and final-state parts nearly cancel can be off by a larger one. A member with unlike atoms of an element gives the sort that its note names. Unless the quantity names an element, that atom can be of another element from one member to the next, as the one that binds comes first. Outside metals each face has its own zero, its vacuum level, so a change of binding energy between faces includes that of their potentials, and spectra wouldn't show it as it stands. Members can differ in their site and coverage, and their own records have the known errors."], "members": [{"member": "Hf", "note": "2p3/2 of Cl in Cl3Hf, bonded to Hf; its sort is unchecked against measurements", "r²SCAN": 203.39, "HSE06": 203.39, "PBEsol": 203.41}, {"member": "Ti", "note": "2p3/2 of Cl in Cl3Ti, bonded to Ti; its sort is unchecked against measurements", "r²SCAN": 203.89, "HSE06": 203.93, "PBEsol": 203.86}], "agreement": {"margin": 0.1, "all methods": {"on_each_member's_sign": {"agree": 2, "disagree": 0}, "on_each_pair's_order": {"agree": 1, "disagree": 0}}, "HSE06 against r²SCAN": {"on_each_member's_sign": {"agree": 2, "disagree": 0}, "on_each_pair's_order": {"agree": 1, "disagree": 0}, "mean_difference": 0.02, "mean_absolute_difference_as_percent_of_the_mean_size": 0.0, "mean_absolute_difference_in_changes_between_members_as_percent_of_their_mean_size": 8.0}, "PBEsol against r²SCAN": {"on_each_member's_sign": {"agree": 2, "disagree": 0}, "on_each_pair's_order": {"agree": 1, "disagree": 0}, "mean_difference": -0.005, "mean_absolute_difference_as_percent_of_the_mean_size": 0.0, "mean_absolute_difference_in_changes_between_members_as_percent_of_their_mean_size": 10.0}}}, {"quantity": "shift from the substrate's own line, of a surface atom that the species has changed, in eV", "methods_and_checks": ["Plane-wave PAW DFT in VASP 6.6.1, as the difference of total energies with and without a core hole, corrected on a surface for the hole's periodic images. Each functional takes the same structure, which r²SCAN+rVV10 in our DFT code relaxed, mostly from a learned potential's proposal. Each element's binding energies are tied to one measured line, so the functionals' agreement on their size shows little, and it's their changes between members that test them. The runs have a frozen core, and on our test molecules r²SCAN's 2p shifts of Al, Si, P and S were on average 6 to 7% larger than all-electron PySCF's, by up to 0.6 eV, and some metals' were off by as large a share or more. A small shift whose initial- and final-state parts nearly cancel can be off by a larger one. A member with unlike atoms of an element gives the sort that its note names. Unless the quantity names an element, that atom can be of another element from one member to the next, as the one that binds comes first. Outside metals each face has its own zero, its vacuum level, so a change of binding energy between faces includes that of their potentials, and spectra wouldn't show it as it stands. Members can differ in their site and coverage, and their own records have the known errors."], "members": [{"member": "Hf", "note": "2p3/2 of surface S bonded to H and Zn, and to Hf of the species; its sort is unchecked against measurements", "r²SCAN": 0.8, "HSE06": 0.82, "PBEsol": 0.7}, {"member": "Ti", "note": "2p3/2 of surface S bonded to Zn, and to Ti of the species; its sort is unchecked against measurements", "r²SCAN": -0.09, "HSE06": -0.05, "PBEsol": -0.1}], "agreement": {"margin": 0.1, "all methods": {"on_each_member's_sign": {"agree": 1, "disagree": 0, "too_close_to_tell": 1}, "on_each_pair's_order": {"agree": 1, "disagree": 0}}, "HSE06 against r²SCAN": {"on_each_member's_sign": {"agree": 1, "disagree": 0, "too_close_to_tell": 1}, "on_each_pair's_order": {"agree": 1, "disagree": 0}, "mean_difference": 0.03, "mean_absolute_difference_as_percent_of_the_mean_size": 6.7, "mean_absolute_difference_in_changes_between_members_as_percent_of_their_mean_size": 2.2}, "PBEsol against r²SCAN": {"on_each_member's_sign": {"agree": 1, "disagree": 0, "too_close_to_tell": 1}, "on_each_pair's_order": {"agree": 1, "disagree": 0}, "mean_difference": -0.055, "mean_absolute_difference_as_percent_of_the_mean_size": 12.4, "mean_absolute_difference_in_changes_between_members_as_percent_of_their_mean_size": 10.1}}}]}